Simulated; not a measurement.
{"formula": "CrNiP", "space_group": "P-62m", "property": "magnetocrystalline anisotropy and orbital moments", "method": {"name": "r²SCAN with spin–orbit coupling, in the projected form, by second variation, summed by tetrahedra, without the spins' canting", "program": "dft", "known_error": "On 20 ferromagnetic metals in our tests, given their measured structures and orders, it had the measured easy direction for 16 and the anisotropy constant within a factor of two for 10, but another order can reverse its sign. r²SCAN has no unique form for spins that can tilt. On 60 random magnets with small cells, in the DFT code but with smearing, older PAW data and coarser k-meshes, the spin–orbit part in its multicollinear form, which we trust less, differed from the projected form's by a median of 21%, and had the other sign for 6."}, "notes": ["The anisotropy is for 0 K, and includes the dipolar energy. We haven't tested the orbital moments against measurements.", "An element's sites are numbered as they come in the structure.", "The remaining notes are on the crystal's structure and ground state.", "A real form can lie above another if it is made at high pressure or temperature. DFT can also misrank two forms, as r²SCAN puts rutile above anatase, and hcp Co above bcc.", "r²SCAN puts the magnetic metals Cr, Fe and Co too low in energy beside many of their compounds, so one that has been made can seem unstable, most of all where that element is among its competing phases.", "r²SCAN can give a metal moments that are too large, or that the real one lacks, and can choose the wrong order.", "r²SCAN's large moments on Cr made several metals' volumes over 5% too large in our tests."], "caution": "The crystal's structure or ground state is in some doubt; see the notes after the results.", "values": {"anisotropy_constant_MJ_per_m3": -0.25, "anisotropy_energy_meV_per_magnetic_atom": -0.057, "easy_plane_at_right_angles_to": "c", "direction_is_clear_of_the_k_point_error": true, "field_that_turns_it_out_of_the_plane_T": 0.65, "spin_magnetisation_T": 0.99, "orbital_moments_μB": {"spins along c": {"Cr": -0.004, "Ni": 0.003}, "spins along a": {"Cr": -0.01, "Ni": 0.001}}}, "measured": ["Measured on CrNiP (Pnma): net moment 0.272 μB/atom (with 9.7% by weight of a second CrNiP phase, at 4.2 K, from an Arrott plot of magnetisation, on a polycrystal).", "Measured on CrNiP (Pnma): saturation moment per atom 0.272 μB (polycrystal, 4.2 K, SQUID magnetometry)."], "structure": {"cell": {"a": 5.953, "c": 3.502}, "sites": [["Cr", "3f", 0.4033, 0, 0], ["Ni", "3g", 0.7441, 0, 0.5], ["P", "1a", 0, 0, 0], ["P", "2d", "1/3", "2/3", 0.5]], "relaxed_in": "r²SCAN", "starting_structure": "a calculated one from the Materials Project"}, "ground_state": {"method": "r²SCAN", "program": "dft", "energy_above_hull_meV_per_atom": 19, "magnetic_order": "ferromagnetic"}, "notes_on_the_results": {"notes": ["Spin–orbit coupling is added to the collinear state by second variation. In r²SCAN the spin moments within atomic spheres are Cr 2.88, P1 −0.12, P2 −0.12 μB.", "The spins lie in the plane at right angles to c. Along c they cost 0.057 meV per magnetic atom more, so K = −0.255 MJ/m³, to within about 0.020 from the k-points and how they are summed.", "In meV per magnetic atom, the energy along a less that along c is made of −0.042 from spin–orbit coupling in second variation with smearing, +0.000 from removing the smearing and −0.015 from the dipolar fields between the atoms (without a sample's shape). Half the change in each element's spin–orbit energy is Cr −0.046, Ni +0.000, P +0.002. That splits what two elements cause together equally between them, and would add up to the first part if second order were exact.", "Orbital moments are means over a site's atoms, projected on orthogonalised (Löwdin) atomic orbitals, in second variation, and positive where parallel to the atom's spin.", "As a magnet it has no easy axis, and so no magnetic hardness.", "The dipolar part is summed over the spin density of the run without spin–orbit coupling. It leaves out each atom's field on itself, taking an atom to be all the points that lie nearest to it. With touching spheres as the atoms, it would be −0.017 meV per magnetic atom, in place of −0.015.", "In its projected form, r²SCAN sees the spin density only along the direction that is being tested, so a tilt of the spins away from that direction has no exchange field. Symmetry lets the spins cant when they lie along some of these directions. The projected form leaves out the energy of that canting, which can exceed the whole anisotropy, and reverse its sign.", "The finest k-mesh has 4,312 points. The directions' energies are summed on it by tetrahedra, which have no smearing but converge more slowly with the k-mesh. The density, the spin and orbital moments and the elements' shares have a Gaussian smearing of 0.1 eV. The PAW data and the cutoff, of 528 eV, are the defaults of the DFT code.", "The remaining notes are on the crystal's structure and ground state.", "The crystal lies 19 meV per atom above another structure of this formula, one from the Materials Project in space group Pnma."]}, "run_times": {"this_property": ["r²SCAN single point (9 atoms, 539 k-points, spin-polarised): 24 s on 4 vCPUs (Intel Xeon).", "NumPy and SciPy, dipolar sum over the spin density: 4 s on 4 vCPUs (Intel Xeon).", "r²SCAN single point with force-theorem magnetic anisotropy, continued from the converged state (9 atoms, 539 k-points, 4,312-point k-mesh for the non-self-consistent bands, spin-polarised): 4.0 min on 4 vCPUs (Intel Xeon).", "Together these used 18 vCPU-minutes."]}}